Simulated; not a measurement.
{"formula": "Mg3Al14O24", "space_group": "Cm", "property": "point defect", "of": {"defect": "O vacancy", "site": ["O", "2a", 0.2669, 0, 0.6333]}, "method": {"name": "HSE06 supercell at one k-point, with the atoms held where r²SCAN left them after a search in PBEsol, and corrected for its size", "program": "VASP 6.6.1, with our DFT code for the band gap and the permittivities, and pydefect 0.10.1 for the correction", "known_error": "Seven anion vacancies' levels were 0.5 eV from measured ones on average."}, "notes": ["The remaining notes are on the crystal's structure and ground state.", "The gap in r²SCAN is typically 20 to 30% too narrow, by our tests."], "caution": "Some of these results are doubtful; see the notes after them.", "values": {"host_band_gap_eV": 6.43, "stable_charges": [2, 1, 0], "further_charges_may_be_stable": true, "transition_levels": [{"charges": "+2/+1", "above_valence_band_eV": 2.92, "below_conduction_band_eV": 3.51}, {"charges": "+1/0", "above_valence_band_eV": 3.68, "below_conduction_band_eV": 2.75}]}, "structure": {"cell": {"a": 18.573, "b": 5.679, "c": 8.019, "beta": 114.62}, "sites": [["Mg", "2a", 0, 0, 0], ["Mg", "2a", 0.1724, 0, 0.4174], ["Mg", "2a", 0.5067, 0, 0.755], ["Al", "2a", 0.0913, 0, 0.7106], ["Al", "2a", 0.3333, 0, 0.3383], ["Al", "2a", 0.4166, 0, 0.0467], ["Al", "2a", 0.588, 0, 0.2076], ["Al", "2a", 0.668, 0, 0.672], ["Al", "2a", 0.752, 0, 0.3736], ["Al", "2a", 0.8396, 0, 0.0851], ["Al", "2a", 0.9195, 0, 0.5448], ["Al", "4b", 0.004, 0.2481, 0.3804], ["Al", "4b", 0.1732, 0.2453, 0.0374], ["Al", "4b", 0.3337, 0.242, 0.7231], ["O", "2a", 0.0773, 0, 0.462], ["O", "2a", 0.0963, 0, 0.953], ["O", "2a", 0.2467, 0, 0.1356], ["O", "2a", 0.2669, 0, 0.6333], ["O", "2a", 0.4134, 0, 0.8079], ["O", "2a", 0.4235, 0, 0.2989], ["O", "2a", 0.5816, 0, 0.4526], ["O", "2a", 0.5979, 0, 0.9872], ["O", "2a", 0.7517, 0, 0.1263], ["O", "2a", 0.7557, 0, 0.6238], ["O", "2a", 0.9064, 0, 0.7604], ["O", "2a", 0.9242, 0, 0.3048], ["O", "4b", 0.0005, 0.2216, 0.608], ["O", "4b", 0.0052, 0.2798, 0.151], ["O", "4b", 0.1614, 0.2519, 0.7937], ["O", "4b", 0.1711, 0.2807, 0.279], ["O", "4b", 0.3358, 0.2706, 0.4615], ["O", "4b", 0.3471, 0.2528, 0.9654]], "relaxed_in": "r²SCAN", "starting_structure": "a calculated one from the Materials Project"}, "ground_state": {"method": "r²SCAN", "program": "our DFT code", "energy_above_hull_meV_per_atom": 21, "magnetic_order": "none"}, "notes_on_the_results": {"notes": ["Charges from +2 to 0 were calculated, in a supercell of 82 atoms whose images lie 9.7 Å apart. There, at one mean-value k-point, away from Γ, VASP relaxed eight defect structures with PBEsol, and then, with r²SCAN, the best at each charge that the defect held. A relaxation stops, often at its first step in the second functional, once it is predicted to gain under 4 meV more in the first or 8 meV in the second, and that gain is counted. One that runs out of steps may have up to 50 meV left. The size correction (after Kumagai and Oba) uses a static permittivity of 8.1 to 8.6 by axis. Of three sites it is on the one that is lowest at a charge of +2, by 1.19 and 1.82 eV in PBEsol. Its other charges were started only there, and on another site its levels may differ. Of the 18 sites that O has, only three were calculated.", "VASP then ran HSE06 on three of the defect's structures and on the perfect cell, with the atoms held. Those are the states that were stable in r²SCAN or might become so, and the hybrid hasn't tested any other charge. The valence-band top is the perfect cell's highest level, moved by r²SCAN's step from its k-point to the true top, and the gap of 6.4 eV is HSE06's by our DFT code.", "As the Fermi level rises through the gap, the defect's charge goes from +2 to +1, then 0. (+2/+1) lies 2.92 eV above the valence-band top and 3.51 eV below the conduction-band bottom. (+1/0) lies 3.68 eV above the valence-band top and 2.75 eV below the conduction-band bottom. No negative state was found to be stable in the gap.", "Counting from the valence-band top, the study from r²SCAN's energies, in the same gap, has (+2/+1) at 2.89 eV; (+1/0) at 3.81 eV.", "At a charge of +2, its 2 nearest Al (at first 1.79 Å away) move about 0.25 Å outwards, and its nearest Mg (at first 1.88 Å away) moves about 0.35 Å outwards. At a charge of +1, with one unpaired electron and 65% of the atoms' spin on one Mg, three O and two Al, its 2 nearest Al (at first 1.79 Å away) move about 0.1 Å outwards, and its nearest Mg (at first 1.88 Å away) moves about 0.05 Å inwards. At a charge of 0, its 2 nearest Al (at first 1.79 Å away) move about 0.05 Å inwards, and its nearest Mg (at first 1.88 Å away) moves about 0.25 Å inwards.", "No run was made at a negative charge, since the search stops where PBEsol shows no level of the defect's own for more electrons, so such a state isn't ruled out.", "HSE06 often makes so wide a gap too narrow, by a few tenths of an eV or, in the widest, by over 2 eV, so levels may lie further from one edge or both than is given, and one just inside the true gap may be missed."]}, "run_times": {"this_property": ["Our DFT code, r²SCAN single point (41 atoms, 24 k-points): 41 s on 4 vCPUs (Intel Xeon).", "Our DFT code, HSE06 single point (41 atoms, 16 k-points): 83 s on 16 vCPUs (AMD EPYC).", "Our DFT code, r²SCAN single point with band energies (41 atoms, 48 k-points, bands at 4 k-points): 14 s on 16 vCPUs (AMD EPYC).", "Our DFT code, r²SCAN DFPT Γ-point phonons, permittivity and Born charges with their ground state (41 atoms, 24 k-points, further k-points of its own for the field's response): 1.9 min on 16 vCPUs (AMD EPYC).", "pydefect, finite-size charge corrections, 10 runs: 2 to 3 s each on 4 vCPUs, summing to 21 s.", "Its runs, timed or not, include those on the perfect crystal, and the semilocal search for the defect's structures."]}}